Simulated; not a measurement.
{"formula": "ScRuPtIn", "space_group": "F-43m", "property": "relaxed structure and formation energy", "method": {"name": "r²SCAN", "program": "our DFT code", "known_error": "On alloys and other crystals with few anions or none in our tests, it missed measured formation enthalpies by 0.05 eV per atom and volumes by 1.5% on average. Its competing phases and elements may have used any of our builds. Put on one zero, their energies agreed within 0.13 meV per atom in nine of ten, but about one magnetic run in fifty ended in another state."}, "notes": ["A learned potential took the relaxation's first steps, and DFT finished it. No distortion of lower symmetry was looked for, except any that an order of spins or orbitals brings, so the crystal may be unstable against one.", "The values with spin–orbit coupling rest on a further run, with no atom moved. All the others leave it out. In our tests on six compounds, our DFT code and VASP differed by 0.01 eV per atom on average in the coupling's effect on the formation energy.", "The hull is built from a list of measured and predicted phases of these elements, in the same method. Most of those were relaxed by a learned potential and then loosely by DFT, which in a few left the potential's cell as it was.", "In our tests the cohesive energies of 22 transition metals missed by 0.4 eV per atom on average, and a compound carries its elements' errors in proportion.", "The states at the Fermi level are averaged over about 0.1 eV.", "The formation energy is relative to hcp Sc (ferromagnetic in r²SCAN, unlike the real metal; the moments lower that metal by about 40 meV per Sc atom), hcp Ru, fcc Pt and tetragonal In.", "Our list of phases has no other structure of this formula, so none was compared."], "values": {"formation_energy_eV_per_atom": -0.753, "energy_above_hull_meV_per_atom": 17, "cohesive_energy_eV_per_atom": 5.35, "band_gap_eV": 0.0, "states_at_fermi_level_per_eV_per_atom": 0.14, "unenhanced_sommerfeld_coefficient_mJ_per_K2_per_mol_of_atoms": 0.33, "density_g_per_cm3": 11.33, "volume_Å3_per_atom": 16.7, "magnetic_order": "none", "formation_energy_with_spin_orbit_eV_per_atom": -0.74, "band_gap_with_spin_orbit_eV": 0.0, "states_at_fermi_level_with_spin_orbit_per_eV_per_atom": 0.14, "dimensions_of_bonding": 3, "is_polar": false, "nearest_neighbours_Å": {"Ru–In": 2.79, "Sc–Pt": 2.79, "Sc–Ru": 2.79}, "neighbours": {"Sc": "4 Ru at 2.79 Å, 4 Pt at 2.79 Å and 6 In at 3.22 Å", "Ru": "4 Sc at 2.79 Å, 4 In at 2.79 Å and 6 Pt at 3.22 Å", "Pt": "4 Sc at 2.79 Å, 4 In at 2.79 Å and 6 Ru at 3.22 Å", "In": "4 Ru at 2.79 Å, 4 Pt at 2.79 Å and 6 Sc at 3.22 Å"}, "lowest_mixture_of_other_formulas": [{"formula": "ScPtIn", "space_group": "P-62m", "share_of_atoms": 0.75, "formation_energy_eV_per_atom": -1.027, "structure_is_from": "the Materials Project"}, {"formula": "Ru", "share_of_atoms": 0.25}], "energy_above_that_mixture_meV_per_atom": 17}, "structure": {"cell": {"a": 6.441}, "sites": [["Sc", "4a", 0, 0, 0], ["Ru", "4c", 0.25, 0.25, 0.25], ["Pt", "4d", 0.75, 0.75, 0.75], ["In", "4b", 0.5, 0.5, 0.5]], "relaxed_in": "r²SCAN", "before_relaxation": {"source": "a calculated one from the Alexandria database", "space_group": "F-43m", "cell": {"a": 6.486}, "sites": [["Sc", "4a", 0, 0, 0], ["Ru", "4c", 0.25, 0.25, 0.25], ["Pt", "4d", 0.75, 0.75, 0.75], ["In", "4b", 0.5, 0.5, 0.5]]}}, "notes_on_the_results": {"notes": ["No lower state came from starting with parallel spins.", "Its electrons could fill whole bands, but these overlap the next by at least 1.04 eV."]}, "run_times": {"relaxation_and_ground_state": ["The learned potential PET-MAD, first guess at the structure, which DFT may not use (4 atoms): 13 s on 4 vCPUs (AMD EPYC).", "Our DFT code, r²SCAN single point, 4 runs (4 atoms): from 5 s (5×5×5 k-mesh, spin-polarised) to 9 s (8×8×8 k-mesh, spin-polarised, light settings) on 4 vCPUs (AMD EPYC), summing to 26 s.", "Our DFT code, r²SCAN relaxation, 2 runs (4 atoms): 10 s (8×8×8 k-mesh, 4 steps) and 20 s (15×15×15 k-mesh, 3 steps) on 4 vCPUs (AMD EPYC).", "Our DFT code, r²SCAN single point with band energies (4 atoms, 9×9×9 k-mesh, bands at 132 k-points): 8 s on 4 vCPUs (AMD EPYC).", "Our DFT code, r²SCAN single point with density of states (4 atoms, 13×13×13 k-mesh): 11 s on 4 vCPUs (AMD EPYC).", "Our DFT code, r²SCAN+SOC single point with density of states (4 atoms, 13×13×13 k-mesh): 13 s on 16 vCPUs (AMD EPYC).", "Together these used 9.3 vCPU-minutes."]}}